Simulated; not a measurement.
{"formula": "TlAg2CaCl8", "space_group": "P2/m", "property": "band gap", "method": {"name": "HSE06, without phonons or spin–orbit coupling, but for the values that name the coupling", "program": "dft", "known_error": "We have no test on such magnets, and in our tests on 44 magnetic insulators of 3d metals HSE06 missed the measured gap by 0.7 eV on average."}, "notes": ["Whether the gap is direct is judged in the zone of the magnetic cell, which is twice as large as the crystal's primitive cell and folds its bands.", "That is with the moments along c, and is only an estimate, since a magnet's band edges may be other states in the two methods.", "The remaining notes are on the crystal's structure and ground state.", "r²SCAN+rVV10 can choose the wrong magnetic order, or give one to a crystal that really has none."], "structure": {"cell": {"a": 6.106, "b": 7.791, "c": 6.485, "beta": 94.23}, "sites": [["Tl", "1a", 0, 0, 0], ["Ag", "2l", 0.5, 0.2521, 0.5], ["Ca", "1b", 0, 0.5, 0], ["Cl", "2m", 0.2698, 0, 0.3495], ["Cl", "2n", 0.2641, 0.5, 0.3566], ["Cl", "4o", 0.2358, 0.238, 0.8488]], "relaxed_in": "r²SCAN+rVV10", "starting_structure": "a calculated one from the Alexandria database"}, "values": {"band_gap_eV": 0.57, "gap_type": "direct", "least_direct_gap_eV": 0.57, "band_gap_with_spin_orbit_eV": 0.57, "sizes_of_the_largest_moments_within_atomic_spheres_μB": {"Ag": 0.21, "Cl": 0.13}}, "ground_state": {"method": "r²SCAN+rVV10", "program": "dft", "energy_above_hull_meV_per_atom": 31, "band_gap_eV": 0.21, "band_gap_with_spin_orbit_eV": 0.2, "magnetic_order": "antiferromagnetic"}, "notes_on_the_results": {"notes": ["Spin–orbit coupling doesn't change the gap in r²SCAN+rVV10 on this structure, and so is taken not to change HSE06's.", "The coupling changes the ground state's gap by at most a third, and on average narrows its direct gaps by under a third of the least one, so the bands are taken not to be inverted by it."]}, "run_times": {"this_property": ["HSE06 single point with band energies, 2 runs (24 atoms, 16 k-points, spin-polarised): 52 s (bands at 3 k-points) and 53 s (bands at 7 k-points) on 32 vCPUs (Intel Xeon).", "PBEsol+U single point (24 atoms, 6 k-points, spin-polarised): 16 s on 4 vCPUs (Intel Xeon).", "HSE06 single point (24 atoms, 16 k-points, spin-polarised): 24 s on 32 vCPUs (Intel Xeon).", "Together these used 70 vCPU-minutes."]}}